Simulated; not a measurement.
{"formula": "Y3Zn8", "space_group": "Immm", "property": "orbital make-up of the electronic states", "method": {"name": "r²SCAN, with Löwdin's projections of the states", "program": "our DFT code", "known_error": "In our tests on 61 crystals, our DFT code and VASP agreed within 0.05 eV on a centre and 1 point on a share nine times in ten, but another choice of orbitals often changes a share by 10 to 60% of itself, and typically moves a centre by 0.1 eV, or by 0.3 for an early metal's d and 0.7 for a metal's p."}, "notes": ["Our DFT code projects the states on free atoms' orbitals, made orthogonal by Löwdin's method, and our own script averages over energy, so counts and shares are approximate.", "A shell's centre is the mean energy of the middle 80% of its filled states, over all its element's atoms, and its marks are the means around their 10% and 90% points. Its count includes its share of the bonds, so a formally empty shell has one too.", "In our tests against measurement (in arXiv:1505.05245 and arXiv:2007.11150), r²SCAN put the d states of Zn and Cd 1.6 to 3.2 eV too high.", "Energies are from the Fermi level, and states are counted down to −17 eV. A shell may have gaps between its marks, so its centre is a mean and needn't be a level. Weight in a distant band can pull a mark far out, and the centre too.", "Densities of states are of both spins, and are converged to about 5%, except beside narrow peaks and in dips. Those at the Fermi level are averaged over about 0.1 eV, so beside a steep edge they take in its tail.", "The rest of the states lies in shells that aren't named, such as most elements' outer s, or in no orbital, as between the atoms. Most metals' empty p shells aren't projected on, so their neighbours' counts and shares take in part of that weight.", "The d shell of Y is wide enough to take in part of the neighbours' states, so its weight in the filled states and at the Fermi level can be too high."], "values": {"filled_shells": {"Y 4d": {"electrons_per_atom": 2.7, "centre_eV": -1.89, "lower_mark_eV": -5.8, "upper_mark_eV": -0.2}, "Zn 3d": {"electrons_per_atom": 10.0, "centre_eV": -7.34, "lower_mark_eV": -7.9, "upper_mark_eV": -6.9}}, "states_at_the_fermi_level_per_eV_per_atom": 0.55, "mean_states_per_eV_per_atom_in_ranges_from_the_fermi_level": {"−1.5 to 0 eV": 0.54, "−0.3 to 0 eV": 0.58, "0 to 0.3 eV": 0.55, "0 to 1.5 eV": 0.42}, "shares_at_the_fermi_level_percent": {"Y 4d": 60, "Zn 3d": 2, "the rest": 39}, "states_at_the_fermi_level_per_eV_per_atom_of_its_element": {"Y 4d": 1.21, "Zn 3d": 0.011}}, "structure": {"cell": {"a": 3.658, "b": 4.312, "c": 26.441}, "sites": [["Y", "2a", 0, 0, 0], ["Y", "4j", 0.5, 0, 0.3543], ["Zn", "4i", 0, 0, 0.256], ["Zn", "4i", 0, 0, 0.4518], ["Zn", "4j", 0.5, 0, 0.0951], ["Zn", "4j", 0.5, 0, 0.1892]], "relaxed_in": "r²SCAN", "starting_structure": "a calculated one from the Alexandria database"}, "ground_state": {"method": "r²SCAN", "program": "our DFT code", "energy_above_hull_meV_per_atom": 23, "magnetic_order": "none"}, "notes_on_the_results": {"notes": ["Within 1.5 eV of the Fermi level the density of states, per eV and atom and averaged over about 0.1 eV, is highest (0.62) at −0.30 eV. Within 1.5 eV of the Fermi level it is lowest (0.33) at +1.10 eV."]}, "run_times": {"this_property": ["Our DFT code, r²SCAN single point with density of states (11 atoms, 10×10×10 k-mesh, 18×18×18 k-mesh for the density of states): 90 s on 16 vCPUs (AMD EPYC)."]}}